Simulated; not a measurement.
{"formula": "Ag2Mn3O8", "space_group": "C2/m", "property": "magnetic ground state among collinear orders", "method": {"name": "r²SCAN+U (U = 1.7 eV on Mn)", "program": "dft", "known_error": "On oxides and halides with a U in our tests, it told rightly whether a magnet has a net moment or is an antiferromagnet in 158 of 184, missed measured ordered moments by 0.3 μB on average, and gave an order to 10 of 11 that really have none. Its competing phases and elements may have used any of our builds. Put on one zero, their energies agreed within 0.13 meV per atom in nine of ten, but about one magnetic run in fifty ended in another state."}, "notes": ["The moments are spins alone, and a site's is that within a sphere whose radius is about 0.4 of its atom's shortest bond.", "A label such as Mn1 counts that element's sites, in the structure's order.", "The polarisation is averaged over about 0.1 eV."], "caution": "Some of these results are doubtful; see the notes after them.", "values": {"magnetic_order": "ferrimagnetic", "kind_of_order_is_decided_in_this_method": true, "net_moment_μB_per_formula_unit": 7.0, "magnetisation_T": 0.56, "site_moments_μB": {"Ag": -0.37, "Mn1": 2.71, "Mn2": 2.6, "O1": -0.1, "O2": -0.15, "O3": -0.22}, "spin_polarisation_at_fermi_level_percent": 100, "whole_band_gap_of_the_insulating_spin_eV": 2.39, "list_of_orders": [{"order": "parallel spins on Mn1 and Mn2 with Ag opposed", "energy_meV_per_magnetic_atom": 0}, {"order": "spins opposed in none of the Mn2–Mn2 pairs at 2.80 Å, all of the Mn1–Mn2 pairs at 2.89 Å, none of the Mn1–Mn1 pairs at 4.94 Å and all of the Mn1–Mn2 pairs at 5.35 Å", "energy_meV_per_magnetic_atom": 46}, {"order": "spins opposed in none of the Mn2–Mn2 pairs at 2.80 Å, none of the Mn1–Mn2 pairs at 2.89 Å, none of the Mn1–Mn1 pairs at 4.94 Å and all of the Mn1–Mn2 pairs at 5.35 Å (0.3 μB on Ag)", "energy_meV_per_magnetic_atom": 53}, {"order": "spins opposed in all of the Mn2–Mn2 pairs at 2.80 Å, half of the Mn1–Mn2 pairs at 2.89 Å, all of the Mn1–Mn1 pairs at 4.94 Å and half of the Mn1–Mn2 pairs at 5.35 Å", "energy_meV_per_magnetic_atom": 83}]}, "structure": {"cell": {"a": 10.881, "b": 5.775, "c": 4.945, "beta": 109.57}, "sites": [["Ag", "4i", 0.2809, 0, 0.8227], ["Mn", "2a", 0, 0, 0], ["Mn", "4h", 0, 0.258, 0.5], ["O", "4i", 0.0959, 0, 0.4029], ["O", "4i", 0.3973, 0, 0.5467], ["O", "8j", 0.103, 0.2218, 0.8901]], "relaxed_in": "r²SCAN+U (U = 1.7 eV on Mn)", "starting_structure": "a calculated one from the Alexandria database"}, "ground_state": {"method": "r²SCAN+U", "program": "dft", "energy_above_hull_meV_per_atom": 36}, "notes_on_the_results": {"notes": ["By their coarse meshes of k-points, the list's energies can be several meV off.", "The pairs that O bridges at over 140° are Ag–O–Mn at 4.19 Å (157°), all opposed.", "This is the lowest state found from 29 collinear starts. The list's distances and energies, per Mn, are from rougher runs with fewer k-points, on the structure relaxed from parallel spins. With the two compared states relaxed and with the full k-points, the best other state whose large spins aren't parallel lies 44 meV per Mn higher. The list leaves out further states, from +71 up.", "The electrons with a U may settle in several states, and this is the lowest that a search found in this cell.", "It is a half-metal, with its gap in the minority spin.", "The crystal comes out as a metal with its U, which suits insulators: a U favours moments, and an order of charges or orbitals that would open a gap can be missed."]}}